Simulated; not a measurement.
{"formula": "C5H10N2O8Zn", "space_group": "P-1", "property": "electric field gradients and quadrupole couplings", "method": {"name": "r²SCAN+rVV10", "program": "dft", "known_error": "In our tests on 74 crystals, 83 quadrupole couplings of various elements lay typically 10% from the measured ones, and within 25% four times in five, though small ones can be far off."}, "notes": ["The gradients are for atoms at rest. Vzz is the tensor's principal value of largest size. A coupling is the size of eQVzz/h, for the isotope's tabulated quadrupole moment Q (Stone, IAEA, INDC(NDS)-0833, 2021). A site's number counts its element's sites in the structure's order.", "Our tests had no ²H, and no ¹⁴N in a molecule. Where water or a CH₃, NH₃ or NH₄ group turns, a measured coupling is an average, and can be far smaller.", "The remaining notes are on the crystal's structure and ground state.", "In a crystal of molecules, the gap in r²SCAN+rVV10 was typically 35 to 45% narrower than by G₀W₀ in our tests."], "caution": "Some of these results are doubtful; see the notes after them.", "values": {"sites": {"N1": {"Vzz_1e21_V_per_m2": -7.28, "asymmetry": 0.86, "Vzz_axis": "at 70° to its shortest bond (to N)", "isotope": "14N", "quadrupole_coupling_size_MHz": 3.6, "highest_NQR_line_MHz": 3.47}, "N2": {"Vzz_1e21_V_per_m2": 5.5, "asymmetry": 0.7, "Vzz_axis": "at 74° to the line to its nearest atom, an H", "isotope": "14N", "quadrupole_coupling_size_MHz": 2.72, "highest_NQR_line_MHz": 2.51}, "H1": {"Vzz_1e21_V_per_m2": 3.56, "asymmetry": 0.16, "isotope": "2H", "quadrupole_coupling_size_MHz": 0.246, "highest_NQR_line_MHz": 0.194}, "H2": {"Vzz_1e21_V_per_m2": 3.48, "asymmetry": 0.13, "isotope": "2H", "quadrupole_coupling_size_MHz": 0.24, "highest_NQR_line_MHz": 0.188}, "H3": {"Vzz_1e21_V_per_m2": 3.4, "asymmetry": 0.11, "isotope": "2H", "quadrupole_coupling_size_MHz": 0.235, "highest_NQR_line_MHz": 0.183}, "H4": {"Vzz_1e21_V_per_m2": 2.87, "asymmetry": 0.04, "isotope": "2H", "quadrupole_coupling_size_MHz": 0.198, "highest_NQR_line_MHz": 0.151}, "H5": {"Vzz_1e21_V_per_m2": 3.55, "asymmetry": 0.12, "isotope": "2H", "quadrupole_coupling_size_MHz": 0.245, "highest_NQR_line_MHz": 0.191}, "H6": {"Vzz_1e21_V_per_m2": 3.34, "asymmetry": 0.16, "isotope": "2H", "quadrupole_coupling_size_MHz": 0.231, "highest_NQR_line_MHz": 0.182}, "H7": {"Vzz_1e21_V_per_m2": 3.29, "asymmetry": 0.09, "isotope": "2H", "quadrupole_coupling_size_MHz": 0.228, "highest_NQR_line_MHz": 0.176}, "H8": {"Vzz_1e21_V_per_m2": 2.75, "asymmetry": 0.18, "isotope": "2H", "quadrupole_coupling_size_MHz": 0.19, "highest_NQR_line_MHz": 0.151}, "H9": {"Vzz_1e21_V_per_m2": 2.91, "asymmetry": 0.16, "isotope": "2H", "quadrupole_coupling_size_MHz": 0.201, "highest_NQR_line_MHz": 0.159}, "H10": {"Vzz_1e21_V_per_m2": 2.87, "asymmetry": 0.1, "isotope": "2H", "quadrupole_coupling_size_MHz": 0.198, "highest_NQR_line_MHz": 0.154}, "Zn": {"Vzz_1e21_V_per_m2": 2.76, "asymmetry": 0.54, "isotope": "67Zn", "quadrupole_coupling_size_MHz": 8.14, "highest_NQR_line_MHz": 2.32}, "C1": {"Vzz_1e21_V_per_m2": -1.68, "asymmetry": 0.47}, "C2": {"Vzz_1e21_V_per_m2": -2.11, "asymmetry": 0.24}, "C3": {"Vzz_1e21_V_per_m2": 2.37, "asymmetry": 0.43}, "C4": {"Vzz_1e21_V_per_m2": 3.52, "asymmetry": 0.22}, "C5": {"Vzz_1e21_V_per_m2": 3.54, "asymmetry": 0.42}, "O1": {"Vzz_1e21_V_per_m2": -12.5, "asymmetry": 0.72, "isotope": "17O", "quadrupole_coupling_size_MHz": 7.71, "highest_NQR_line_MHz": 2.14}, "O2": {"Vzz_1e21_V_per_m2": 10.5, "asymmetry": 0.87, "isotope": "17O", "quadrupole_coupling_size_MHz": 6.52, "highest_NQR_line_MHz": 1.76}, "O3": {"Vzz_1e21_V_per_m2": -15.0, "asymmetry": 0.58, "isotope": "17O", "quadrupole_coupling_size_MHz": 9.27, "highest_NQR_line_MHz": 2.63}, "O4": {"Vzz_1e21_V_per_m2": -14.0, "asymmetry": 0.64, "isotope": "17O", "quadrupole_coupling_size_MHz": 8.69, "highest_NQR_line_MHz": 2.44}, "O5": {"Vzz_1e21_V_per_m2": -12.5, "asymmetry": 0.7, "isotope": "17O", "quadrupole_coupling_size_MHz": 7.74, "highest_NQR_line_MHz": 2.15}, "O6": {"Vzz_1e21_V_per_m2": -12.0, "asymmetry": 0.64, "isotope": "17O", "quadrupole_coupling_size_MHz": 7.43, "highest_NQR_line_MHz": 2.08}, "O7": {"Vzz_1e21_V_per_m2": -13.4, "asymmetry": 0.3, "isotope": "17O", "quadrupole_coupling_size_MHz": 8.3, "highest_NQR_line_MHz": 2.45}, "O8": {"Vzz_1e21_V_per_m2": -10.9, "asymmetry": 0.91, "isotope": "17O", "quadrupole_coupling_size_MHz": 6.73, "highest_NQR_line_MHz": 1.81}}}, "structure": {"cell": {"a": 6.071, "b": 7.546, "c": 10.811, "alpha": 86.37, "beta": 80.17, "gamma": 78.97}, "sites": [["N", "2i", 0.1368, 0.2159, 0.3369], ["N", "2i", 0.2367, 0.1577, 0.4351], ["H", "2i", 0.1069, 0.9249, 0.1441], ["H", "2i", 0.1843, 0.257, 0.8913], ["H", "2i", 0.1711, 0.6018, 0.1957], ["H", "2i", 0.2569, 0.6402, 0.4236], ["H", "2i", 0.2346, 0.4428, 0.9175], ["H", "2i", 0.2823, 0.9474, 0.0188], ["H", "2i", 0.3218, 0.7638, 0.8719], ["H", "2i", 0.3986, 0.0827, 0.4208], ["H", "2i", 0.4108, 0.4994, 0.2195], ["H", "2i", 0.3963, 0.9376, 0.8056], ["Zn", "2i", 0.2241, 0.2592, 0.1365], ["C", "2i", 0.0724, 0.6963, 0.6168], ["C", "2i", 0.0984, 0.2052, 0.5447], ["C", "2i", 0.1055, 0.6993, 0.4856], ["C", "2i", 0.1749, 0.1517, 0.6665], ["C", "2i", 0.2234, 0.6176, 0.7076], ["O", "2i", 0.0481, 0.2175, 0.7645], ["O", "2i", 0.136, 0.6402, 0.8245], ["O", "2i", 0.1894, 0.0094, 0.0923], ["O", "2i", 0.2544, 0.3169, 0.9479], ["O", "2i", 0.299, 0.5087, 0.1612], ["O", "2i", 0.3589, 0.0424, 0.6665], ["O", "2i", 0.4203, 0.5405, 0.6699], ["O", "2i", 0.4208, 0.8511, 0.8775]], "relaxed_in": "r²SCAN+rVV10", "starting_structure": "a measured one from the Crystallography Open Database"}, "ground_state": {"method": "r²SCAN+rVV10", "program": "dft", "energy_above_hull_meV_per_atom": 120, "magnetic_order": "none"}, "notes_on_the_results": {"notes": ["By Löwdin's projections, N1's p orbital along the axis of Vzz holds 1.53 electrons, and the two across it 1.16 each on average; N2's p orbital along the axis of Vzz holds 1.08 electrons, and the two across it 1.38 each on average. These counts move charge from anions to cations, so they compare only between sites with like neighbours, and to about 0.03 electron. In our tests such counts followed large changes of a gradient, but not always those of about 10%.", "Where the asymmetry is near 1, Vzz's sign and axis say little."]}, "run_times": {"this_property": ["r²SCAN+rVV10 single point with electric field gradients (52 atoms, 90 k-points): 25 s on 16 vCPUs (Intel Xeon).", "r²SCAN+rVV10 single point (52 atoms, 90 k-points): 49 s on 16 vCPUs (Intel Xeon).", "Together these used 20 vCPU-minutes."]}}